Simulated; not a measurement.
{"material": "amorphous Mg₀.₉P₀.₁O₁.₁₅ on Si", "family": "amorphous insulators on silicon, germanium and other cubic channels", "design": {"channel": "Si", "host": "Mg", "guest": "P", "share": 0.1, "nitrogen": 0}, "what": "one cell of amorphous Mg₀.₉P₀.₁O₁.₁₅", "formula": "Mg54O69P6", "method": "Quenched from the melt with the learned potential PET-MAD, which also gave the vibrations, and relaxed with its cell in r²SCAN (our DFT code). The gap with vibrations is from one snapshot, so its difference from the gap at rest is noisy. A gap is at Γ. It passes over one filled level for every 20 anions, and up to as many empty ones that are spread over fewer than ten atoms. The optical permittivity is from r²SCAN in VASP.", "check_against_measurements": {"summary": "This method failed its check, against internal photoemission from one group on 12 channels and photoemission from seven groups on silicon. Between channels, a change in the insulator's conduction edge over the channel's valence edge was 0.68 eV off (root mean square), where 0.5 was allowed and predicting no change gives 0.70. A change of insulator was 0.69 eV off for electrons, against 0.64, and 0.87 for holes, against 0.92. Without silica, both were about twice as far off as predicting no change. Against internal photoemission, the conduction edges of insulators other than silica lay 0.5 eV too low on silicon, on average, and 0.5 eV too high on germanium. Barriers for holes were 0.7 eV too high on average, and Al₂O₃'s and HfO₂'s on silicon 0.9 to 2.3 eV too high. Nine of the alloy channels weren't compared, SiGe among them. The channel's gap, which the barrier for electrons subtracts, is unchecked, as are the density, the permittivity and the bonds.", "properties": {}}, "caveats": ["By our own rule, a cell is partly crystallised if its cations' strongest Bragg peak is over half a perfect crystal's. Glassy ones have 0.15 to 0.4 of it, and some lie between.", "The hybrid's gaps of these glasses can miss those of real films by about 2 eV either way. Silica's is 9.9 eV against a measured 8.9 (Afanas'ev and Stesmans, 2000)."], "quench_ps": 13.8, "partly_crystallised": false, "density_g_cm3": 2.776, "optical_permittivity_zz": 2.7, "gap_ev": {"r2scan": 3.556, "hse06": 4.585, "dielectric_dependent_pbe0": 6.473, "dielectric_dependent_pbe0_with_vibrations": 6.377}, "cations": {"Mg": {"anions_around": 4.593, "median_bond_angstrom": 2.023}, "P": {"anions_around": 4.0, "median_bond_angstrom": 1.546}}, "largest_force_left_ev_angstrom": 0.038, "structure_from_learned_potential": {"lattice_angstrom": [[11.615, 0.0, 0.0], [0.0, 11.615, 0.0], [0.0, 0.0, 11.615]], "sites_fractional": [["Mg", 0.5707, 0.6609, 0.1137], ["Mg", 0.0504, 0.3435, 0.5316], ["Mg", 0.2924, 0.6336, 0.1237], ["O", 0.6856, 0.6794, 0.2459], ["O", 0.778, 0.4206, 0.191], ["Mg", 0.9076, 0.4529, 0.2953], ["Mg", 0.0262, 0.2172, 0.7541], ["O", 0.1157, 0.0965, 0.8456], ["Mg", 0.5273, 0.3408, 0.7029], ["P", 0.9874, 0.9111, 0.3294], ["O", 0.9179, 0.224, 0.2173], ["Mg", 0.1885, 0.8325, 0.9829], ["O", 0.6641, 0.0363, 0.8714], ["O", 0.5404, 0.6568, 0.7213], ["Mg", 0.5769, 0.1521, 0.4882], ["O", 0.3981, 0.4111, 0.6182], ["Mg", 0.2132, 0.0593, 0.3921], ["O", 0.5509, 0.2108, 0.3308], ["O", 0.9756, 0.7229, 0.6061], ["O", 0.5405, 0.9868, 0.5825], ["O", 0.0544, 0.8943, 0.0587], ["O", 0.7468, 0.3035, 0.9439], ["Mg", 0.0821, 0.9514, 0.7662], ["Mg", 0.3712, 0.9609, 0.6098], ["Mg", 0.6344, 0.9441, 0.0097], ["O", 0.8101, 0.3849, 0.6205], ["O", 0.9448, 0.9336, 0.4537], ["Mg", 0.8348, 0.3115, 0.08], ["O", 0.8949, 0.0616, 0.9931], ["Mg", 0.6394, 0.4321, 0.9487], ["O", 0.706, 0.1907, 0.1436], ["O", 0.6185, 0.216, 0.6355], ["Mg", 0.6429, 0.6646, 0.4116], ["O", 0.9456, 0.2237, 0.5068], ["O", 0.1545, 0.4117, 0.8928], ["O", 0.3497, 0.0483, 0.2734], ["Mg", 0.0768, 0.6045, 0.5237], ["O", 0.3288, 0.2203, 0.9527], ["O", 0.3008, 0.1864, 0.4708], ["O", 0.1384, 0.793, 0.8134], ["O", 0.1043, 0.1668, 0.3179], ["O", 0.5069, 0.0337, 0.0776], ["Mg", 0.7783, 0.8099, 0.2004], ["Mg", 0.2996, 0.3616, 0.4979], ["O", 0.7914, 0.6867, 0.7693], ["O", 0.9235, 0.902, 0.808], ["Mg", 0.5519, 0.0863, 0.7338], ["Mg", 0.4192, 0.5765, 0.6297], ["Mg", 0.6804, 0.5718, 0.7164], ["Mg", 0.068, 0.8562, 0.5444], ["Mg", 0.2424, 0.7754, 0.3757], ["Mg", 0.8285, 0.0483, 0.8333], ["Mg", 0.3562, 0.105, 0.1029], ["O", 0.961, 0.3704, 0.7995], ["O", 0.3915, 0.8413, 0.2265], ["Mg", 0.7246, 0.7098, 0.9241], ["O", 0.1654, 0.9853, 0.6084], ["Mg", 0.6623, 0.948, 0.4714], ["O", 0.2504, 0.635, 0.2944], ["O", 0.9728, 0.4285, 0.0056], ["Mg", 0.407, 0.5779, 0.3437], ["O", 0.0246, 0.5734, 0.8458], ["O", 0.5668, 0.7924, 0.9814], ["Mg", 0.833, 0.0765, 0.1464], ["Mg", 0.2182, 0.3174, 0.049], ["O", 0.3615, 0.4098, 0.3447], ["O", 0.2736, 0.5906, 0.7359], ["O", 0.4831, 0.6497, 0.4767], ["Mg", 0.4152, 0.8771, 0.0498], ["Mg", 0.964, 0.7285, 0.7789], ["O", 0.2346, 0.4662, 0.1251], ["Mg", 0.0034, 0.7379, 0.128], ["Mg", 0.6018, 0.0765, 0.2183], ["O", 0.4956, 0.3512, 0.0244], ["O", 0.8625, 0.1741, 0.7359], ["O", 0.0973, 0.2087, 0.1031], ["O", 0.347, 0.9077, 0.4285], ["P", 0.05, 0.2391, 0.225], ["Mg", 0.396, 0.4115, 0.167], ["O", 0.3945, 0.3902, 0.8396], ["Mg", 0.8111, 0.732, 0.6033], ["O", 0.3902, 0.8206, 0.6965], ["Mg", 0.0747, 0.5196, 0.1084], ["Mg", 0.7921, 0.5787, 0.1366], ["O", 0.6764, 0.5773, 0.012], ["Mg", 0.4521, 0.7381, 0.8421], ["Mg", 0.067, 0.0603, 0.0108], ["P", 0.4126, 0.9373, 0.3149], ["O", 0.6853, 0.793, 0.5144], ["Mg", 0.7933, 0.2042, 0.585], ["O", 0.841, 0.7569, 0.046], ["Mg", 0.2417, 0.7478, 0.6822], ["Mg", 0.2025, 0.4706, 0.3079], ["O", 0.7181, 0.9547, 0.1584], ["Mg", 0.6453, 0.1754, 0.9788], ["O", 0.0635, 0.3706, 0.2516], ["Mg", 0.9125, 0.8929, 0.9765], ["O", 0.3677, 0.0897, 0.7211], ["O", 0.6456, 0.4292, 0.7817], ["O", 0.3364, 0.7357, 0.9741], ["O", 0.1845, 0.7359, 0.5243], ["Mg", 0.6823, 0.3063, 0.2738], ["P", 0.8056, 0.4573, 0.5131], ["O", 0.2812, 0.9817, 0.003], ["Mg", 0.3843, 0.2321, 0.3235], ["O", 0.1582, 0.4598, 0.4753], ["O", 0.5404, 0.9593, 0.3372], ["O", 0.9427, 0.0141, 0.2621], ["O", 0.7476, 0.3966, 0.4129], ["O", 0.3293, 0.2545, 0.1688], ["Mg", 0.5322, 0.7826, 0.6014], ["O", 0.5226, 0.2203, 0.8592], ["O", 0.9531, 0.5852, 0.1994], ["O", 0.9305, 0.4882, 0.4713], ["Mg", 0.2851, 0.0777, 0.8639], ["O", 0.1212, 0.9057, 0.3409], ["O", 0.9377, 0.8013, 0.2781], ["Mg", 0.2606, 0.4173, 0.738], ["P", 0.4337, 0.2963, 0.9199], ["Mg", 0.9011, 0.1083, 0.4044], ["O", 0.1348, 0.6669, 0.0457], ["O", 0.7414, 0.5727, 0.5408], ["Mg", 0.1922, 0.6326, 0.8826], ["P", 0.0246, 0.4466, 0.8842], ["O", 0.7393, 0.0952, 0.4528], ["Mg", 0.7885, 0.3259, 0.7851], ["Mg", 0.2392, 0.1497, 0.6266], ["O", 0.4488, 0.5728, 0.1774], ["O", 0.1567, 0.2922, 0.6615]]}, "structure_after_r2scan": {"lattice_angstrom": [[11.645, -0.115, 0.05], [-0.115, 11.748, 0.152], [0.05, 0.152, 11.381]], "sites_fractional": [["Mg", 0.5719, 0.6597, 0.1114], ["Mg", 0.0453, 0.3462, 0.5396], ["Mg", 0.2927, 0.6309, 0.121], ["O", 0.6848, 0.6753, 0.2452], ["O", 0.7789, 0.4153, 0.1881], ["Mg", 0.9086, 0.4438, 0.2948], ["Mg", 0.0283, 0.2149, 0.7646], ["O", 0.1214, 0.0914, 0.8418], ["Mg", 0.5376, 0.3408, 0.6932], ["P", 0.9846, 0.9083, 0.3267], ["O", 0.92, 0.2183, 0.2155], ["Mg", 0.1893, 0.8289, 0.9808], ["O", 0.6622, 0.0463, 0.871], ["O", 0.538, 0.6561, 0.7279], ["Mg", 0.5825, 0.1497, 0.4865], ["O", 0.3966, 0.4065, 0.6304], ["Mg", 0.2069, 0.0569, 0.4098], ["O", 0.5489, 0.2104, 0.3299], ["O", 0.9753, 0.7229, 0.6001], ["O", 0.5481, 0.997, 0.5826], ["O", 0.0558, 0.8868, 0.0569], ["O", 0.7469, 0.3028, 0.9402], ["Mg", 0.0813, 0.9514, 0.759], ["Mg", 0.3819, 0.9646, 0.6107], ["Mg", 0.6312, 0.9479, 0.0095], ["O", 0.8213, 0.3892, 0.6192], ["O", 0.9398, 0.9339, 0.4517], ["Mg", 0.8359, 0.3092, 0.0774], ["O", 0.9021, 0.0589, 0.9884], ["Mg", 0.6445, 0.4315, 0.9469], ["O", 0.7087, 0.187, 0.1433], ["O", 0.6286, 0.2206, 0.6298], ["Mg", 0.6414, 0.6629, 0.4128], ["O", 0.9419, 0.2367, 0.4851], ["O", 0.1498, 0.4163, 0.8956], ["O", 0.3482, 0.0508, 0.2816], ["Mg", 0.0754, 0.6058, 0.5183], ["O", 0.331, 0.217, 0.9543], ["O", 0.2983, 0.1871, 0.4778], ["O", 0.1381, 0.7927, 0.8079], ["O", 0.1031, 0.1592, 0.3187], ["O", 0.5048, 0.0369, 0.0776], ["Mg", 0.7766, 0.8079, 0.1989], ["Mg", 0.2949, 0.3584, 0.508], ["O", 0.7901, 0.6921, 0.7666], ["O", 0.9221, 0.9028, 0.802], ["Mg", 0.5553, 0.0926, 0.7333], ["Mg", 0.4192, 0.5711, 0.6386], ["Mg", 0.6793, 0.5777, 0.7181], ["Mg", 0.0707, 0.8542, 0.536], ["Mg", 0.2456, 0.7755, 0.3685], ["Mg", 0.8281, 0.0492, 0.8297], ["Mg", 0.3544, 0.1083, 0.1089], ["O", 0.9617, 0.3664, 0.7995], ["O", 0.3825, 0.8457, 0.237], ["Mg", 0.7242, 0.7141, 0.923], ["O", 0.1595, 0.9911, 0.596], ["Mg", 0.6666, 0.9502, 0.4705], ["O", 0.2488, 0.6323, 0.2948], ["O", 0.9674, 0.427, 0.0076], ["Mg", 0.404, 0.5767, 0.3463], ["O", 0.0177, 0.5708, 0.8405], ["O", 0.5704, 0.7949, 0.9818], ["Mg", 0.8326, 0.074, 0.1411], ["Mg", 0.222, 0.3204, 0.0482], ["O", 0.3606, 0.4093, 0.351], ["O", 0.2725, 0.5904, 0.7368], ["O", 0.4816, 0.6459, 0.4805], ["Mg", 0.4104, 0.8815, 0.0581], ["Mg", 0.9616, 0.7296, 0.7751], ["O", 0.2361, 0.4661, 0.1256], ["Mg", 0.0024, 0.7321, 0.1282], ["Mg", 0.6025, 0.0757, 0.2201], ["O", 0.5073, 0.3368, 0.0288], ["O", 0.8674, 0.1747, 0.7286], ["O", 0.1007, 0.2075, 0.1001], ["O", 0.347, 0.9084, 0.4407], ["P", 0.0522, 0.2348, 0.2243], ["Mg", 0.3984, 0.4121, 0.1707], ["O", 0.3828, 0.4056, 0.8684], ["Mg", 0.8124, 0.7362, 0.5965], ["O", 0.3932, 0.8222, 0.697], ["Mg", 0.0751, 0.5157, 0.1089], ["Mg", 0.7913, 0.5754, 0.1376], ["O", 0.6761, 0.5769, 0.009], ["Mg", 0.4529, 0.7418, 0.8469], ["Mg", 0.0745, 0.0532, 0.0158], ["P", 0.4095, 0.9413, 0.3234], ["O", 0.6815, 0.7939, 0.5119], ["Mg", 0.7991, 0.2087, 0.5742], ["O", 0.8413, 0.756, 0.0448], ["Mg", 0.2458, 0.7467, 0.6781], ["Mg", 0.2025, 0.4669, 0.3108], ["O", 0.7165, 0.9525, 0.1584], ["Mg", 0.6369, 0.1815, 0.9806], ["O", 0.0655, 0.3642, 0.2511], ["Mg", 0.9154, 0.8924, 0.9741], ["O", 0.3694, 0.0858, 0.7234], ["O", 0.6484, 0.4307, 0.776], ["O", 0.3391, 0.7438, 0.9807], ["O", 0.1859, 0.7353, 0.5212], ["Mg", 0.6842, 0.3014, 0.2752], ["P", 0.8062, 0.4635, 0.511], ["O", 0.277, 0.9828, 0.0118], ["Mg", 0.3827, 0.2325, 0.3299], ["O", 0.1563, 0.4601, 0.4813], ["O", 0.5383, 0.9602, 0.3399], ["O", 0.9463, 0.0086, 0.251], ["O", 0.7432, 0.401, 0.4147], ["O", 0.329, 0.2575, 0.1721], ["Mg", 0.5293, 0.776, 0.5999], ["O", 0.5157, 0.2348, 0.8447], ["O", 0.9533, 0.58, 0.1993], ["O", 0.928, 0.4997, 0.463], ["Mg", 0.2884, 0.0766, 0.8692], ["O", 0.1175, 0.9008, 0.3432], ["O", 0.9334, 0.7982, 0.28], ["Mg", 0.2595, 0.4175, 0.747], ["P", 0.4332, 0.3004, 0.9228], ["Mg", 0.9069, 0.1116, 0.3921], ["O", 0.1338, 0.6632, 0.0422], ["O", 0.7403, 0.5744, 0.5414], ["Mg", 0.1825, 0.6297, 0.8781], ["P", 0.0199, 0.4457, 0.8837], ["O", 0.7428, 0.0976, 0.4413], ["Mg", 0.7882, 0.3229, 0.7784], ["Mg", 0.2366, 0.147, 0.6353], ["O", 0.4483, 0.5729, 0.1769], ["O", 0.1569, 0.2902, 0.6658]]}, "run_times": ["r²SCAN and HSE06 on the channel's crystal in our DFT code (8 atoms): 26 s on 16 vCPUs (Intel Xeon).", "melt, quench and vibrations of the glass with PET-MAD, 6 runs (129 atoms): 1,423 to 2,950 s each on 4 vCPUs (AMD EPYC, Intel Xeon).", "r²SCAN relaxation of the glass in our DFT code, 6 runs (129 atoms): 160 to 413 s each on 16 vCPUs (Intel Xeon).", "levels of the glass in our DFT code, once with HSE06 and twice with dielectric-dependent PBE0, 6 runs (129 atoms): 601 to 779 s each on 16 vCPUs (Intel Xeon).", "melt and quench of the insulator on the channel with PET-MAD, 10 runs (243 atoms): 564 to 1,978 s each on 16 vCPUs (AMD EPYC, Intel Xeon).", "r²SCAN relaxation of the stack in our DFT code, 10 runs (243 atoms): 98 to 463 s each on 16 vCPUs (AMD EPYC, Intel Xeon)."]}